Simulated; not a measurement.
{"property": "adsorption energy", "adsorbate": "aniline", "adsorbate_name": "aniline", "adsorbate_formula": "C6H7N", "surface": "bare β-Ga₂O₃(010)", "series": ["Adsorption of aniline on bare oxides, changing the oxide", "Adsorption of aniline on β-Ga₂O₃(010), changing how the surface is ended"], "definition": "The energy of the slab with one adsorbate, less those of the relaxed clean slab and the free adsorbate, so that a negative one means binding. It has no zero-point, thermal or spin–orbit term.", "method": "Plane-wave PAW DFT, with a dipole correction and Gaussian smearing of 0.01 eV, extrapolated to none. r²SCAN+rVV10 relaxed the slabs at a cutoff of 570 eV with the Γ point. rev-vdW-DF2, RPBE-D3, HSE06-D3 and ωB97M-V are self-consistent single points on those structures, at 510 eV (570 for ωB97M-V). D3 is the dftd3 library's, with zero damping for RPBE and Becke–Johnson damping for HSE06. The free adsorbate is in a box, at Γ, relaxed from a conformer that the learned potential OrbMol chose. The DFT code's cutoffs are the middle of a smooth edge, and its single points have its search for lower electronic states. The slab's runs have no spin, and that with the adsorbate was tested for a magnetic state.", "slab": "The slab was cut from the bulk crystal, with 6 planes, of which the lowest 2 are held. Its back is bare and relaxed. Its cell has 48 Ga and 72 O, and one adsorbate on one side, which is 0.73 per nm².", "search": "The learned potential PET-MAD with D3 and another learned potential proposed poses from 240 starts and 64 further moves. DFT took a few steps in 10 trials, and went on to relax 3. The search was for the whole molecule, and didn't look for its reactions, whose products may lie much lower. Starts were put in contact, so a barrier may lie between the gas and a structure here.", "known_errors": "Against 25 measured energies of small molecules on bare MgO, TiO₂ and ZnO, r²SCAN+rVV10 passed our check. It missed them by 0.12 eV on average (20% of their mean), always binding too strongly, and changes between like cases by 0.08 eV (23%). The other methods' errors in the energies were 9% in rev-vdW-DF2, 17% in RPBE-D3, 24% in HSE06-D3 and 19% in ωB97M-V. In 76 adsorptions of molecules on silicon and, less often, its oxide and nitride, mostly weak ones, the mean differences from our values corrected to CCSD(T) were 8% (0.05 eV) for r²SCAN+rVV10, 10% for rev-vdW-DF2, 12% for ωB97M-V, 15% for RPBE-D3 and 17% for HSE06-D3. In 70 random cases, two searches that were at least as thorough as this one differed by over 0.05 eV in five (by up to 1.2 eV, or about 50%), and in a sixth only one of them found a minimum with the molecule whole. So a lower structure is missed in a few per cent or more. In 25 cases, 1.3 to 2 times the area moved the energy by 0.02 eV on average (1%), and 0.19 at most. In 27 cases on nine crystalline faces, a slab half as thick again moved it by 0.01 eV on average (1%) and 0.08 at most, but on rutile TiO₂(110) the thickness moved it by up to 0.3 eV (12%).", "notes": ["The energies here count from a higher, metastable form."], "adsorption_energy_eV": {"r²SCAN+rVV10": -2.31, "rev-vdW-DF2": -1.99, "RPBE-D3": -1.8, "HSE06-D3": -2.3, "ωB97M-V": -2.34}, "agreement": "The 5 functionals agree on the sign. They span 0.54 eV, or 23% of r²SCAN+rVV10's value.", "log10_of_the_desorption_rate_per_s": {"about": "Only an estimate, which takes the binding energy for the barrier. Its prefactor of 1e16 per second is assumed, and could be off by two or three powers of ten. Each 0.1 eV of error in the energy is about another, and r²SCAN+rVV10 mostly binds too strongly, so the true rate is probably higher, and may lie outside the range. A reaction may come first.", "150 °C": {"r²SCAN+rVV10": -12, "range_over_the_functionals": [-12, -5]}, "300 °C": {"r²SCAN+rVV10": -4, "range_over_the_functionals": [-5, 0]}}, "in_r²SCAN+rVV10": {"geometry": {"about": "A bond here is a distance within 0.4 Å of the sum of two covalent radii, or 0.3 Å with H.", "binding": "Its N is bonded to 1 Ga of the surface. It donates 1 hydrogen bond.", "bonds_to_the_surface": {"adsorbate N (which had bonds to 1 C and 2 H) to surface Ga (which had bonds to 3 O)": {"ang": [2.02], "bond_index_ICOBI": [0.5]}}, "hydrogen_bonds_ang": [{"adsorbate N–H···O": 1.64}], "height_of_its_lowest_N_over_the_outermost_O_ang": 1.48, "its_most_changed_bonds_free_and_adsorbed_ang": {"N–H": [[1.007, 1.07], [1.007, 1.019]], "C–N": [[1.39, 1.445]], "C–C": [[1.386, 1.402], [1.399, 1.387], [1.386, 1.389], [1.39, 1.387]]}, "angles_free_and_adsorbed_deg": {"at its bonded N": [[112.3, 115.4, 115.4], [106.6, 109.2, 110.7]]}, "largest_move_in_the_slab_but_for_H_ang": {"Ga": 0.34}, "shortest_distance_to_its_periodic_images_ang": 6.44}, "parts_of_the_energy_eV": {"straining_the_slab": 0.53, "straining_the_adsorbate": 0.42, "between_its_periodic_images_without_the_slab": 0.0, "joining_the_two_in_those_shapes": -3.26}, "rVV10's_term_within_the_whole_eV": -0.45, "bader_charges_e": {"net_on_the_adsorbate's_atoms": 0.21, "at_its_closest_bonds_before_and_after": {"adsorbate N (which had bonds to 1 C and 2 H)": [-1.15, -1.22], "surface Ga (which had bonds to 3 O)": [1.85, 1.89]}}, "dipole_of_the_free_adsorbate_debye": 1.7, "shift_of_the_vacuum_level_on_adsorption_eV": -1.21, "other_relaxed_structures": [{"binding": "1 of its C is bonded to 1 Ga of the surface. It donates 1 hydrogen bond.", "closest_bonds": ["adsorbate C (which had bonds to 2 C and 1 H) to surface Ga (which had bonds to 3 O), 2.24 Å"], "energy_from_the_same_zero_eV": -1.52}], "structure": {"about": "In Å, from the slab's nearest atom, with z along the outward normal.", "cell_ang": [[11.595, 0.0, 0.0], [-2.913, 11.854, 0.0], [0.0, 0.0, 29.0]], "adsorbate": ["N -1.25 1.88 1.45", "C -2.43 1.39 2.13", "C -3.68 1.93 1.86", "C -4.82 1.37 2.47", "C -4.69 0.28 3.31", "C -3.43 -0.25 3.57", "C -2.30 0.30 2.99", "H -0.73 1.06 1.01", "H -0.61 2.32 2.11", "H -3.79 2.85 1.28", "H -5.79 1.79 2.25", "H -5.58 -0.17 3.75", "H -3.33 -1.11 4.22", "H -1.32 -0.14 3.16"], "nearest_atoms_of_the_slab": ["O 0.00 0.00 0.00", "Ga -1.26 3.14 -0.13", "O -2.75 4.22 -0.08", "O -5.40 3.85 -0.01", "Ga -4.15 0.64 -0.18", "O -2.64 -0.37 -0.10", "Ga -1.16 0.04 -1.53", "O -1.35 1.96 -1.58", "O 0.33 3.90 -0.03", "Ga 1.65 0.35 -0.48", "O -5.75 -0.06 -0.03", "Ga -4.24 3.81 -1.48", "O -4.03 1.87 -1.54", "Ga -7.02 3.43 -0.44", "O 1.76 1.82 -1.58", "Ga -2.62 6.03 -0.45"]}}, "orbital_levels_from_the_vacuum_eV": {"about": "A thin slab's edges differ from a thick crystal's, and may be those of either face. An empty level within 1.2 eV of the vacuum is left out.", "r²SCAN+rVV10": {"clean_slab_over_the_whole_zone": {"highest_filled": -6.41, "lowest_empty": -4.49}, "free_adsorbate": {"highest_filled": -5.13}, "with_the_adsorbate_on_the_mesh": {"highest_filled": -5.2, "lowest_empty": -3.25, "shares_of_those_on_the_adsorbate": [0.0, 0.03]}}, "HSE06": {"clean_slab_over_the_whole_zone": {"highest_filled": -7.19, "lowest_empty": -4.08}, "free_adsorbate": {"highest_filled": -5.62}, "with_the_adsorbate_on_the_mesh": {"highest_filled": -5.99, "lowest_empty": -2.85, "shares_of_those_on_the_adsorbate": [0.0, 0.03]}}}, "runs_below": "They are those on the slab with its adsorbate, and any that ran out of memory. The references' had like inputs, and are left out with their warnings. The first steps were stopped after six on purpose, which the DFT code can call a failure.", "run_times": ["relaxations with a learned potential, and not DFT (134 atoms): 40 s on one shared H100.", "search for poses with the learned potential PET-MAD-S 1.6.0 and D3 (134 atoms): 1,826 s on 16 vCPUs (AMD EPYC).", "r²SCAN+rVV10 first steps from several poses in the DFT code, 3 runs (134 atoms): 287 to 519 s each on 8 vCPUs (AMD EPYC).", "r²SCAN+rVV10 relaxation, 3 runs (134 atoms): 230 to 315 s each on 8 vCPUs (AMD EPYC).", "r²SCAN+rVV10 single point, 2 runs (134 atoms): 172 to 449 s each on 8 vCPUs (AMD EPYC).", "rev-vdW-DF2 and RPBE single points (134 atoms): 46 s on 8 vCPUs (AMD EPYC).", "HSE06 single point (134 atoms): 17 s on one H200.", "ωB97M-V single point (134 atoms): 23 s on one H100."]}